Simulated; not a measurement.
{"formula": "Y2Te3", "space_group": "C2/m", "property": "orbital make-up of the electronic states", "method": {"name": "r²SCAN+rVV10, with Löwdin's projections of the states", "program": "our DFT code", "known_error": "In our tests on 61 crystals, our DFT code and VASP agreed within 0.05 eV on a centre and 1 point on a share nine times in ten, but another choice of orbitals often changes a share by 10 to 60% of itself, and typically moves a centre by 0.1 eV, or by 0.3 for an early metal's d and 0.7 for a metal's p."}, "notes": ["Our DFT code projects the states on free atoms' orbitals, made orthogonal by Löwdin's method, and our own script averages over energy, so counts and shares are approximate.", "A shell's centre is the mean energy of the middle 80% of its filled states, over all its element's atoms, and its marks are the means around their 10% and 90% points. Its count includes its share of the bonds, so a formally empty shell has one too.", "Energies are from the valence-band top, and states are counted down to −17 eV. A shell may have gaps between its marks, so its centre is a mean and needn't be a level. Weight in a distant band can pull a mark far out, and the centre too.", "The shares of the highest filled and the lowest empty state are means over any states that are degenerate with them. Those within 0.3 eV can differ, since a flatter band nearby can outweigh that state.", "The rest of the states lies in shells that aren't named, such as most elements' outer s, or in no orbital, as between the atoms. Most metals' empty p shells aren't projected on, so their neighbours' counts and shares take in part of that weight.", "The d shell of Y is wide enough to take in part of the neighbours' states, so its weight in the filled states can be too high.", "These states are calculated without spin–orbit coupling, which would split Te 5p.", "The remaining notes are on the crystal's structure and ground state.", "Without spin–orbit coupling, a narrow gap in r²SCAN+rVV10 of a compound of Sb, Te, Hg or Tl can be too wide as well as too narrow.", "With spin–orbit coupling a gap in r²SCAN+rVV10 is usually too narrow, so it needn't be nearer the real one than the gap without."], "structure": {"cell": {"a": 7.514, "b": 13.009, "c": 7.502, "beta": 109.52}, "sites": [["Y", "2a", 0, 0, 0], ["Y", "2d", 0, 0.5, 0.5], ["Y", "4g", 0, 0.334, 0], ["Te", "4i", 0.2488, 0, 0.7458], ["Te", "8j", 0.2493, 0.3335, 0.7486]], "relaxed_in": "r²SCAN+rVV10", "starting_structure": "a calculated one from the Alexandria database"}, "values": {"filled_shells": {"Y 4d": {"electrons_per_atom": 1.9, "centre_eV": null, "lower_mark_eV": null, "upper_mark_eV": -1.2}, "Te 5s": {"electrons_per_atom": 1.7, "centre_eV": -10.47, "lower_mark_eV": -10.9, "upper_mark_eV": -9.6}, "Te 5p": {"electrons_per_atom": 4.6, "centre_eV": -2.04, "lower_mark_eV": -3.3, "upper_mark_eV": -0.9}}, "shares_within_0.3_eV_of_the_valence_band_top_percent": {"Te 5p": 92, "Y 4d": 6, "the rest": 2}, "shares_within_0.3_eV_of_the_conduction_band_bottom_percent": {"Y 4d": 89, "Te 5p": 7, "the rest": 4}, "shares_of_the_highest_filled_state_percent": {"Te 5p": 98, "the rest": 1}, "shares_of_the_lowest_empty_state_percent": {"Y 4d": 92, "Te 5p": 3, "the rest": 4}}, "ground_state": {"method": "r²SCAN+rVV10", "program": "our DFT code", "energy_above_hull_meV_per_atom": 0, "magnetic_order": "none"}, "notes_on_the_results": {"notes": ["Part of Y 4d lies far down, among the s bands, which pull its lower mark down to −8.8 eV, and can pull its centre too, which comes out at −2.67 eV, so neither is given as a value."]}, "run_times": {"this_property": ["Our DFT code, r²SCAN+rVV10 single point with density of states (10 atoms, 100 k-points, 648-point k-mesh for the density of states): 40 s on 16 vCPUs (AMD EPYC)."]}}